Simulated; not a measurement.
{"formula": "NaSc(SeO3)2", "space_group": "Pnma", "property": "the band gap in the modified Becke–Johnson potential, a semilocal stand-in for a hybrid", "method": {"name": "the mBJ potential, starting from the crystal as relaxed in r²SCAN", "program": "VASP 6.6.1", "run_in": "mBJ", "in_general": "Tran and Blaha's potential (2009) is made for gaps. It is self-consistent on the ground state's structure and magnetic order, without spin–orbit coupling. In our tests against measured gaps, it erred by 0.2 eV without bias for 29 common s–p semiconductors, where r²SCAN was 0.55 too low. mBJ averaged 0.7 too low for wide-gap insulators, 0.4 for empty d shells and 1.3 for copper(I). Open d shells can be far off. VASP gives the potential and its levels, and our own scripts find the band edges.", "caveats": ["The authors of mBJ fitted its two parameters to the measured band gaps of 23 solids, and this crystal may have been among them."]}, "structure": {"cell": {"a": 12.793, "b": 5.497, "c": 8.149}, "sites": [["Na", "4c", 0.1073, 0.25, 0.0129], ["Sc", "4c", 0.4008, 0.25, 0.2008], ["Se", "4c", 0.2081, 0.25, 0.4952], ["Se", "4c", 0.4293, 0.25, 0.7826], ["O", "4c", 0.336, 0.25, 0.4383], ["O", "4c", 0.476, 0.25, 0.9766], ["O", "8d", 0.0037, 0.5131, 0.1974], ["O", "8d", 0.2102, 0.0079, 0.625]], "relaxed_in": "r²SCAN", "starting_structure": "a measured one from the Crystallography Open Database"}, "values": {"band_gap_in_mBJ_in_eV": 4.91, "excess_of_the_least_direct_gap_over_the_band_gap_in_mBJ_in_eV": 0}, "notes_on_the_results": {"notes": ["Band gap in mBJ, by VASP, on the structure that r²SCAN gave: 4.91 eV, direct, at Γ.", "The potential's strength c, which follows from the cell's mean of |∇ρ|/ρ, is 1.45. Becke and Johnson's own potential has c = 1.", "Band gap in r²SCAN itself, by our DFT code in the ground state: 4.32 eV, indirect, from Γ to the zone-boundary point k = (0, 0, 0.5). Here k is in the reciprocal axes of the conventional cell."]}, "run_times": {"this_calculation": ["VASP, mBJ ground state and band-edge search (40 atoms, 24 k-points): 22 min on 16 vCPUs (Intel Xeon)."]}}